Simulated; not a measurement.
{"step": "Al(C2H5)3* → Al(C2H5)2* + C2H5*", "covered_by": "F*, 12 in the cell, or 11.2 a nm²", "face": "RuAl(100)", "about": "Part of a network of reactions for the thermal atomic layer deposition of RuAl on itself. The slab was cut from the crystal at rev-vdW-DF2's lattice (a = 2.993 Å), and is 8.8 Å thick, with its lowest 57% of atoms held and Al outermost. In rev-vdW-DF2 it had the lowest surface energy of 8 endings of 5 low-index faces that aren't polar, each in its smallest cell, at chemical potentials midway between those of the film's equilibria with its two neighbouring solids. In rev-vdW-DF2's tests of this slab with Cl, CO and an adatom, a finer k-mesh than the energies' moved an energy of adsorption by up to 0.02 eV (0.9%), a wider cell (where the site was the same) by 0.02 eV (0.9%), and more held layers by 0.02 eV (1.2%), where the percentages are of those energies' mean size.", "method": "Plane-wave PAW DFT in our DFT code. rev-vdW-DF2 made the structures and vibrations, from starts that learned potentials proposed, and r²SCAN+rVV10, optB88-vdW and RPBE are single points on those structures. optB88-vdW is close kin to rev-vdW-DF2, so their agreement shows little. RPBE has no dispersion, so it binds large fragments too weakly, to the slab and to each other. A star marks what is adsorbed. Energies are electronic, with no zero-point energy unless they say so. PET-MAD ran with D3 dispersion. The slab is Al48Ru36, with its lowest 48 atoms held, in a cell of 1.07 nm² by 27.5 Å, with a dipole correction. Its k-mesh is 2×2 shifted for structures and 3×3 for energies, which are extrapolated from a Gaussian smearing of 0.2 eV. Each energy had a search for lower electronic states. rev-vdW-DF2's also tested for a magnet, and the other methods have spin only where it found one. In a bond or a structure the slab's atoms are marked (s) and the layer's (l), and z is from the slab's highest atom under the layer alone. Atoms count as bonded within 1.22 times the sum of their covalent radii plus 0.1 Å, and hollows of different stacking aren't told apart. Wavenumbers are with the slab held still, so by the reduced mass the stretch of a bond to one of its atoms is too low, by up to about half where that atom is much the lighter. The layer is held still too, so the stretch of a heavy atom's bond to one of its light atoms can be several times too low. The layer's copies are spectators, and whatever the equation names is added to them. Every structure has that same count, which stay whole on the slab but are arranged anew, and its energy is taken against the layer alone, as its own search arranged it, which needn't be the lowest way. What is added can squeeze the spectators into the rest of a small cell, which can cost more than on a wide face at this coverage. Only a metal atom that is added, bare or in a complex, may bond to spectators, and not if one of its ligands is their like. Any other bond to one counts as another species, and so as another step. Whether such a layer would form, or last at a process's temperature, isn't tested here. Each reactant and product is at its lowest found, in a cell of its own with the whole layer. But Al(C2H5)3* was sought by landing the free molecule, so a lower form may lie behind a barrier. A path may pass through such a form, and the values still count from the given one.", "the_layer_alone_in_rev-vdW-DF2": {"copies_by_their_bonds": {"F to 2 Al": 9, "F to 1 Al": 3}, "it_rebuilds_the_face": "It moves atoms of the slab by up to about 0.9 Å."}, "search": "The learned potential PET-MAD began 18 scans and 40 guesses with the bonds half made, tried tops in 64 further arrangements of the spectators, and refined the lowest. DFT tried 3 of its lowest paths, and a lower one may exist. Moves between sites, of the spectators too, are taken to be faster than the step.", "known_errors": ["Against 15 barriers of small molecules on Ru, Rh, Ir and NiAl, derived from measurements (three are those of functionals that match molecular beams, one of them RPBE), the mean absolute error was 0.41 eV (46% of the mean size) in rev-vdW-DF2, 0.50 (55%) in r²SCAN+rVV10, 0.35 (39%) in optB88-vdW and 0.16 (18%) in RPBE. On average rev-vdW-DF2 put the 7 from the gas 0.56 eV (77%) too low, the 5 splittings on the surface 0.29 eV (31%) too low and the 3 recombinations 0.28 eV (22%) too high. In rev-vdW-DF2, 29 differences between them of over 0.2 eV (0.87 on average) were 58% off, and 86% had the right sign. So rev-vdW-DF2 missed our pass mark (0.2 eV and 25%, with differences under 50% off and 85% right in sign). RPBE met it. Trends between faces are barely tested. No measured case had a halogen, a precursor or a large ligand, or was on Mo or a silicide.", "In all 26 whole reactions that were checked against tabulated enthalpies (of metal halides, carbonyls and RuO₄), all four methods put the way from the gaseous precursor to the film too far uphill, by a mean 1.6 to 1.9 eV a molecule (47% to 57% of the mean size). Their spread doesn't show this error, and how it's shared among the steps is unknown.", "That check is of clean faces. Among spectators only two values were checked, water's binding among O on Ru and CO's barrier to burning among O on Rh (with 0.44 of a layer, against the measured 0.5), and the mean absolute error was 0.18 eV (20% of the mean size) in rev-vdW-DF2, 0.33 (37%) in r²SCAN+rVV10, 0.18 (21%) in optB88-vdW and 0.27 (30%) in RPBE. These are too few for a pass.", "A lower arrangement may exist. A fragment that is no step's reactant has seldom had such a start.", "Of 161 random states and tops on covered faces, a search twice as long from another seed found one lower by over 0.1 eV for 29 (18%), by 1.12 eV at most, and only a higher one for 25. It found one for 1 of the 2 that had none.", "In 14 random cases with no spin in the narrower cells, VASP's r²SCAN+rVV10 gave the saddles' heights over their two ends within 0.008 eV of this program's on average (1.0% of their mean size), and 0.04 eV at worst."], "outcome": "The top is a saddle that was converged on DFT's forces, with a negative curvature along its mode. DFT relaxations from its two sides gave the structures before and after it. Those could stop at 0.05 eV/Å, so either may be a shelf and no true minimum.", "top_above_the_reactants_eV": {"covered": {"rev-vdW-DF2": 0.08, "r²SCAN+rVV10": 0.13, "optB88-vdW": 0.06, "RPBE": 0.04, "range": "0.09 eV, of values near zero (0.07 eV without RPBE)"}, "clean": {"rev-vdW-DF2": 0.79, "r²SCAN+rVV10": 0.95, "optB88-vdW": 0.74, "RPBE": 0.7}}, "top_above_the_free_molecule_eV": {"covered": {"rev-vdW-DF2": -1.4, "r²SCAN+rVV10": -1.45, "optB88-vdW": -1.59, "RPBE": -0.11, "range": "1.48 eV, 130% of their mean size (0.19 eV without RPBE)", "signs": "agree"}, "clean": {"rev-vdW-DF2": -0.9, "r²SCAN+rVV10": -0.94, "optB88-vdW": -0.95, "RPBE": 0.4}}, "rise_of_the_top_from_the_clean_face_eV": {"rev-vdW-DF2": -0.5, "r²SCAN+rVV10": -0.5, "optB88-vdW": -0.64, "RPBE": -0.51, "range": "0.14 eV, 26% of their mean size (0.14 eV without RPBE)", "signs": "agree"}, "rates": {"about": "By transition-state theory, at kT/h over the highest in free energy of the top and the two sides, with no tunnelling, diffusion or count of equivalent paths. Where two fragments meet, a constant is per site, and is to be multiplied by both coverages. The adsorbate's atoms vibrate harmonically on a rigid slab, with imaginary modes and those under 50 cm⁻¹ raised to that, which understates the entropy of what is loosely bound. They leave out the layer's own vibrations and the entropy of its arrangements. The products apart have no energy here, so no rise to them is counted.", "°C": [200, 300, 400], "forward": {"rev-vdW-DF2_zero_point_change_to_the_top_eV": -0.01, "rev-vdW-DF2_prefactor_over_the_top_at_300_°C_per_s": "6.3e+12", "log10_rate_constant_per_s": {"rev-vdW-DF2": [12.1, 12.2, 12.3], "r²SCAN+rVV10": [11.5, 11.8, 12.0], "optB88-vdW": [12.3, 12.4, 12.5], "RPBE": [12.5, 12.6, 12.6], "range": [1.0, 0.8, 0.6], "range_without_RPBE": [0.8, 0.6, 0.5]}}, "from_the_gas": {"about": "Of an ideal gas that is trapped at every collision, and then either leaves or takes this step, on 15 sites a nm². It assumes a free way to where the path begins, which may be a ready hole in the layer, so the real chance may be orders of magnitude lower.", "collisions_per_site_and_s_at_10_Pa": [7600.0, 6900.0, 6300.0], "log10_chance_per_collision_if_the_way_in_is_free": {"rev-vdW-DF2": [0.0, 0.0, 0.0], "r²SCAN+rVV10": [0.0, 0.0, 0.0], "optB88-vdW": [0.0, 0.0, 0.0], "RPBE": [-6.4, -6.3, -6.2], "range": [6.4, 6.3, 6.2], "range_without_RPBE": [0.0, 0.0, 0.0]}}}, "in_rev-vdW-DF2": {"apart": {"Al(C2H5)3*": "C to 1 Al; Al to a spectator's F"}, "along_the_path": {"before": {"eV_against_the_top_on_the_structures_mesh": -0.08, "parting_Al1–C9_Å": 2.51, "bonded": "C to 1 Al; Al to a spectator's F"}, "top": {"eV_against_the_top_on_the_structures_mesh": 0.0, "parting_Al1–C9_Å": 3.17, "bonded": "C to 1 Al; Al to a spectator's F"}, "after": {"eV_against_the_top_on_the_structures_mesh": -0.7, "parting_Al1–C9_Å": 4.41, "bonded": "C to 1 Al; Al to a spectator's F (×2)"}}, "at_the_top": {"bonds_to_the_slab_Å": {"C9–Al(s)": [2.06]}, "own_bonds_Å": {"Al1–C2": 1.95, "C2–C5": 1.54, "C9–C12": 1.53, "Al1–C16": 1.95, "C16–C19": 1.54}, "bader_charge_e": 0.28, "bader_charges_e": {"Al1": 2.27, "C2": -0.71, "C5": 0.04, "C9": -0.64, "C12": 0.04, "C16": -0.71, "C19": 0.04}, "work_function_eV": {"the_layer_alone": 6.3, "with_it": 5.25}, "wavenumbers_cm-1": "53i 37 48 58 62 68 88 115 135 166 185 189 202 221 241 255 260 376 397 547 575 629 638 684 903 905 921 928 943 947 973 980 992 1126 1188 1190 1215 1219 1222 1368 1369 1372 1391 1398 1418 1442 1447 1450 1453 1461 1462 2879 2914 2920 2931 2932 2935 2936 2983 2986 2992 2999 3002 3007 3010 3045", "to_the_nearest_spectators_Å": ["Al1–F(l) 1.78", "H15–F(l) 2.37", "H13–F(l) 2.37"], "structure_Å": "Al1 0.00 0.00 2.71; C2 -0.94 -1.48 3.56; H3 -0.28 -1.82 4.38; H4 -1.01 -2.33 2.86; C5 -2.34 -1.15 4.13; H6 -3.05 -0.89 3.33; H7 -2.31 -0.30 4.83; H8 -2.76 -2.01 4.67; C9 -2.41 1.63 1.46; H10 -2.38 0.54 1.61; H11 -1.38 2.02 1.61; C12 -3.34 2.26 2.50; H13 -4.36 1.89 2.41; H14 -2.99 2.03 3.52; H15 -3.37 3.35 2.41; C16 1.00 1.48 3.49; H17 1.07 2.32 2.79; H18 2.04 1.13 3.63; C19 0.41 1.94 4.84; H20 1.04 2.71 5.30; H21 -0.59 2.37 4.71; H22 0.32 1.11 5.56; Al(s) -2.63 1.77 -0.58; F(l) -0.05 0.01 0.93; F(l) -4.46 4.51 0.66; F(l) -5.88 2.40 0.66"}}, "notes": ["Al(C2H5)3* is bound differently on the clean face (Al to 4 Al and 1 Ru; C to 1 Al (×2)), so the two faces' values are of unlike states.", "The two faces' tops are bound in unlike ways, so their difference includes a change of path."], "doubts": ["The barrier to getting through the layer from the gas has no estimate here, and may be what limits this step.", "Some of these results are doubtful; see the notes after them."], "notes_on_the_results": {"doubts": ["On PET-MAD 15 of 112 starts of Al(C2H5)3* broke up, so it may split where it reaches the slab, as most of those starts put it in a ready hole in the layer. Its state is only the lowest that stayed whole."]}, "run_times": ["a search for a fragment's layers with the learned potential PET-MAD (109 atoms): 2,915 s on 16 vCPUs (AMD EPYC).", "anneals by molecular dynamics, and relaxations with a learned potential, and not DFT (96 atoms): 116 s on one shared H100.", "relaxations with a learned potential, and not DFT (96 atoms): 2 s on one shared H100.", "rev-vdW-DF2 relaxation of a slab in our DFT code, 5 runs (96 atoms): 59 to 138 s each on 16 vCPUs (AMD EPYC, Intel Xeon).", "rev-vdW-DF2 single point on a slab in our DFT code, with a search for lower electronic states, 4 runs (96 to 118 atoms): 30 to 681 s each on 16 vCPUs (AMD EPYC, Intel Xeon).", "a search for a fragment's poses with the learned potential PET-MAD (106 atoms): 1,202 s on 16 vCPUs (AMD EPYC).", "a search for a step's saddles with the learned potential PET-MAD, 2 runs (106 to 118 atoms): 2,076 to 3,137 s each on 16 vCPUs (AMD EPYC, Intel Xeon).", "a search for a fragment's poses among spectators with the learned potential PET-MAD (118 atoms): 1,001 s on 16 vCPUs (AMD EPYC).", "rev-vdW-DF2 search for a saddle and its ends in our DFT code, with the learned potential PET-MAD choosing the steps (118 atoms): 723 s on 16 vCPUs (AMD EPYC).", "r²SCAN+rVV10 single point on a slab in our DFT code, with a search for lower electronic states, 2 runs (96 to 118 atoms): 135 to 170 s each on 16 vCPUs (AMD EPYC, Intel Xeon).", "optB88-vdW single point on a slab in our DFT code, with a search for lower electronic states, 2 runs (96 to 118 atoms): 88 to 119 s each on 16 vCPUs (Intel Xeon).", "RPBE single point on a slab in our DFT code, with a search for lower electronic states, 2 runs (96 to 118 atoms): 51 to 71 s each on 16 vCPUs (Intel Xeon).", "rev-vdW-DF2 force constants of an adsorbate by finite differences in our DFT code, 4 runs (118 atoms): 617 to 1,072 s each on 16 vCPUs (AMD EPYC, Intel Xeon)."]}